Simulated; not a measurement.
{"formula": "ZrSnS3", "space_group": "Pnma", "property": "the optical frequencies, with the atoms that move in each", "method": {"name": "lattice dynamics at Γ, starting from the crystal as relaxed in r²SCAN", "program": "our DFT code", "run_in": "r²SCAN", "as_run": ["Our DFT code calculated the vibrations at Γ by perturbation theory in r²SCAN, for the relaxed crystal."], "in_general": "The harmonic frequencies at the zone centre of the primitive cell are calculated in the ground state's own method and magnetic order, for a metal or an insulator. They leave out the longitudinal shift, anharmonicity and the rest of the zone, so they can't show that a crystal is stable. Against 15 or more crystals' measurements, r²SCAN's and HSE06's highest frequency was typically 2 or 3% off, more if soft. Our DFT code gives the force constants, or VASP the forces on displaced atoms, from which our own scripts take them. The scripts impose the crystal's symmetry and the acoustic sum rule, and find the modes."}, "notes": ["Our DFT code calculated the vibrations at Γ by perturbation theory in r²SCAN, for the relaxed crystal."], "values": {"lowest_optical_vibration_at_Γ_in_cm⁻¹": 29, "highest_vibration_at_Γ_without_the_longitudinal_shift_in_cm⁻¹": 332}, "structure": {"cell": {"a": 9.466, "b": 3.742, "c": 14.101}, "sites": [["Zr", "4c", 0.1584, 0.25, 0.0491], ["Sn", "4c", 0.0541, 0.25, 0.6692], ["S", "4c", 0.0128, 0.25, 0.8941], ["S", "4c", 0.1753, 0.25, 0.4955], ["S", "4c", 0.2674, 0.25, 0.2144]], "relaxed_in": "r²SCAN", "starting_structure": "a measured one from the Crystallography Open Database"}, "notes_on_the_results": {"notes": ["Optical vibrations at Γ in cm⁻¹, each with the element that has the largest share of its kinetic energy: 29 (40% Sn), 31 (41% Sn), 32 (85% Sn), 36 (83% Sn), 43 (77% Sn), 49 (47% Sn), 50 (73% Sn), 53 (74% Sn), 64 (56% Zr), 64 (64% Zr), 65 (48% Sn), 71 (46% Sn), 72 (46% Sn), 74 (45% Zr), 81 (78% Zr), 82 (79% Zr), 82 (75% Sn), 120 (44% Sn), 121 (47% Sn), 157 (46% Zr), 159 (55% Zr), 165 (71% S), 165 (69% S), 188 (89% S), 188 (87% S), 196 (87% S), 202 (83% S), 210 (86% S), 219 (88% S), 225 (89% S), 226 (90% S), 227 (89% S), 228 (89% S), 236 (99% S), 237 (100% S), 239 (74% S), 246 (99% S), 246 (99% S), 248 (73% S), 256 (83% S), 257 (90% S), 261 (80% S), 265 (98% S), 266 (84% S), 277 (98% S), 286 (80% S), 288 (75% S), 294 (76% S), 300 (85% S), 305 (59% S), 306 (77% S), 310 (89% S), 321 (97% S), 322 (95% S), 324 (90% S), 332 (75% S), 332 (66% S). In a polar crystal these are the transverse frequencies.", "Each element's frequency in cm⁻¹, if one of its atoms moved in every primitive cell, all in step, with the other atoms held, as a root mean square over sites and directions: Zr 167, Sn 110 and S 241. That leaves out the forces between an atom and its own copies, the nearest 3.7 Å away, so an atom that moved alone could be far faster. The root mean square of all the frequencies at Γ, with the three acoustic ones as zero, is 207 cm⁻¹."]}, "run_times": {"this_calculation": ["Our DFT code, r²SCAN DFPT Γ-point phonons with their ground state, 2 runs (20 atoms): 83 s (60 k-points) and 2.5 min (192 k-points) on 16 vCPUs (AMD EPYC)."]}}